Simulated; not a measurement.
{"formula": "Ca2PdPtSn4", "space_group": "Amm2", "property": "optical response and colour of a metal", "method": {"name": "r²SCAN", "program": "dft", "known_error": "In our tests on 21 metals, its reflectance near 633 nm missed the measured one by 4 percentage points in the median, but by 19 to 28 in copper, TiN and AuAl₂, and in an earlier test by 38 in VN."}, "notes": ["The spectrum is that of independent particles, without local fields or spin–orbit coupling. The free electrons' damping isn't calculated, but taken as 0.1 eV. The transitions between bands are smeared by 0.1 eV, and their lifetimes, which would smooth peaks and dips, are left out.", "A reflectance is a flat surface's at normal incidence, and the colour is that of its mirror reflection in daylight. They and ε are means over polarisations. The film is free-standing and has that mean ε, and the sunlight is AM1.5G. The sphere is far smaller than the wavelength, and a value for a range is a mean over photon energy.", "The lowest plasmon is taken as the first energy at which ε₁ rises through zero with an ε₂ under 2, or under 5 if that zero is sharp. The strongest peak of energy loss can lie far higher. Over 8 eV ε₁ often grazes zero, so the plasmon can be many eV wide, and another zero could have counted. Its energy hasn't been tested against measurement."], "structure": {"cell": {"a": 7.504, "b": 4.409, "c": 11.216}, "sites": [["Ca", "2a", 0, 0, 0], ["Ca", "2b", 0.5, 0, 0.1389], ["Pd", "2a", 0, 0, 0.2728], ["Pt", "2b", 0.5, 0, 0.866], ["Sn", "4c", 0.2052, 0, 0.7106], ["Sn", "4c", 0.2944, 0, 0.4258]], "relaxed_in": "r²SCAN", "starting_structure": "a calculated one from the Open Quantum Materials Database"}, "values": {"unscreened_plasma_energy_of_free_electrons_eV": 4.74, "least_unscreened_plasma_energy_over_polarisations_eV": 4.5, "polarisation_of_plasmon_and_onset": "along a", "lowest_plasmon_eV": 13.3, "interband_onset_eV": null, "reflectance_percent": {"450 nm": 52, "550 nm": 52, "633 nm": 50, "650 nm": 50}, "permittivity_at_633_nm": {"ε1": 2.1, "ε2": 18}, "interband_ε2": {"0.5 eV": 37, "0.75 eV": 32, "1 eV": 17, "1.25 eV": 16, "1.5 eV": 16, "2 eV": 18, "3 eV": 14, "5 eV": 6.5}, "colour_CIELAB": {"L*": 77, "a*": -2, "b*": 0, "C*": 2}, "sunlight_absorbed_by_an_opaque_piece_percent": 44, "daylight_through_a_10_nm_film_percent": 25, "width_of_hyperbolic_range_eV": 0.0, "absorption_of_a_small_sphere_in_water_um2_per_um3": {"400 to 700 nm": 16, "700 to 1350 nm": 7.5}, "mean_interband_ε2_from_800_to_2500_nm": 22}, "ground_state": {"method": "r²SCAN", "program": "dft", "energy_above_hull_meV_per_atom": 5, "magnetic_order": "none"}, "notes_on_the_results": {"notes": ["The free electrons' plasma energy is 4.74 eV (5.1 along a, 4.5 along b and 4.6 along c). The plasmon is given for light polarised along a, where the crystal conducts best. That polarisation's ε₁ first rises through zero at 1.52 eV, but with an ε₂ of 17 that is too damped to count as a plasmon. The lowest zero that is sharp, or has little loss, is the plasmon at 13.30 eV.", "For light polarised along a, the ε₂ of the transitions between bands is already over 1 at 0.3 eV, the lowest energy that is looked at, so no onset is given. A clear window, in which it stays under 1 just above the plasmon, is looked for only where the plasmon lies under 5 eV.", "At 633 nm, by axis, ε is 2.0 + 16i along a, 6.9 + 15i along b and −2.7 + 23i along c. Depending on the polarisation, it reflects 48% along a, 44% along b and 58% along c, a contrast of 14 points.", "The absorption of a small sphere of it in water has no strong, clear peak between 0.5 and 5 eV, but rises to 79 μm² per μm³ by 5 eV. The sphere's plasmon needs ε₁ near −3.5 and a small ε₂.", "From 1.72 eV to 3.30 eV, ε₁ is negative for one polarisation and positive for another, and that is the widest of several such stretches. But to count as hyperbolic it has to be larger in size than ε₂ in both, and no such range is 0.05 eV wide. Within that stretch it comes nearest at 2.26 eV, where ε is 2.6 + 18i along a, 5.9 + 16i along b and −7.0 + 19i along c."]}, "run_times": {"this_property": ["r²SCAN single point with independent-particle optics (8 atoms, 320 k-points, 80-point k-mesh for the optics, 130 bands, k·p interpolation between the k-points): 1.8 min on 4 vCPUs (AMD EPYC)."]}}